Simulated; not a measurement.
{"formula": "AgHfGe2O7", "space_group": "C2", "property": "refractive index and optical absorption", "method": {"name": "r²SCAN by independent particles, moved to HSE06's gap, without excitons, local fields, phonons or spin–orbit coupling", "program": "our DFT code", "known_error": "We have no test on magnets, and in our tests on 54 other crystals with direct gaps over 1.2 eV, it missed the refractive index measured below the gap by 3% on average."}, "notes": ["The onsets share the error of HSE06's gap. We have no test on such magnets, and in our tests on 44 magnetic insulators of 3d metals HSE06 missed the measured gap by 0.7 eV on average.", "The remaining notes are on the crystal's structure and ground state.", "r²SCAN can choose the wrong magnetic order, or give one to a crystal that really has none."], "caution": "Some of these results are doubtful; see the notes after them.", "values": {"refractive_index_at_long_wavelengths": 2.05, "electronic_permittivity": 4.2, "refractive_index_at_589_nm": 2.59, "refractive_index_at_589_nm_by_polarisation": {"at 28° from c": 2.18, "along b": 2.76, "at 42° from a": 2.78}, "birefringence_at_long_wavelengths": 0.245, "birefringence_at_589_nm": 0.602, "abbe_number": null, "onset_of_direct_absorption_at_1_per_μm_eV": 2.21, "onset_above_band_gap_eV": 0.14, "onset_of_direct_absorption_at_10_per_μm_eV": 2.21, "direct_absorption_at_589_nm_per_μm": 0, "efficiency_of_an_ideal_solar_cell_0.5_μm_thick_by_direct_absorption_percent": 16.8}, "structure": {"cell": {"a": 6.938, "b": 8.704, "c": 4.951, "beta": 103.75}, "sites": [["Ag", "2a", 0, 0, 0], ["Hf", "2a", 0, 0.6175, 0], ["Ge", "4c", 0.2094, 0.2885, 0.4142], ["O", "2b", 0, 0.2089, 0.5], ["O", "4c", 0.107, 0.8026, 0.2749], ["O", "4c", 0.164, 0.4654, 0.2548], ["O", "4c", 0.2449, 0.6479, 0.8193]], "relaxed_in": "r²SCAN", "starting_structure": "a calculated one from the Open Quantum Materials Database"}, "ground_state": {"method": "r²SCAN", "program": "our DFT code", "energy_above_hull_meV_per_atom": 65, "magnetic_order": "antiferromagnetic"}, "repeats": [{"of": "an absorption spectrum", "report": ["Where the record gives no value, any figure that this repeat has for it isn't a value either.", "Optical spectrum by independent particles, in VASP with r²SCAN, on the structure that r²SCAN relaxed in our DFT code, without excitons, local fields, phonons or spin–orbit coupling. It takes from our DFT code what the highest bands add to ε₁. VASP's own direct gap at our DFT code's k-point is 0.91 eV, against 0.90 in our DFT code. VASP's spectrum is moved to the first run's gaps in HSE06, which weren't repeated here.", "It gives: photon energy at which absorption reaches 1 per μm, 2.21 eV; height of the onset of absorption above the band gap, 0.14 eV; absorption coefficient at 589 nm, 0.00 per μm; spread of the onset of absorption between polarisations, 0.00 eV; refractive index at 589 nm, 2.57; birefringence at 589 nm, 0.585; electronic permittivity by independent particles, 4.20; long-wave birefringence by independent particles, 0.244; limiting solar efficiency of a film 500 nm thick, 16.7%.", "Its Kane energy, 0.10 eV, doesn't describe the edge, since other k-points absorb strongly just above the gap."]}], "notes_on_the_results": {"notes": ["Every transition is moved up by 1.32 eV, which makes the least direct gap 2.21 eV, as in HSE06. The band gap in HSE06 is 2.08 eV, and without phonons nothing is absorbed between the two.", "The transition across r²SCAN's least direct gap is weak: its Kane energy 2|p|²/m is 0.10 eV, as a mean over polarisations. No transition at that point up to 3.0 eV higher has a mean Kane energy of 1 eV. But absorption is strong just above that gap, so the transition across the least direct gap doesn't describe the edge.", "Up to 9 eV, the mean ε₂, smoothed, has peaks of 3.6 at 2.3 eV, 2.8 at 3.0 eV and 3.7 at 8.4 eV.", "The mean index doesn't rise from 656 nm to 486, where it is 2.30 and 2.25, so it has no Abbe number.", "Sunlight (AM1.5G) offers 12.9 mA/cm² above the band gap of 2.08 eV, of which a film 500 nm thick on a mirror, with no reflection at its front, absorbs 10.3 by direct transitions. With only the radiative loss of a perfect absorber with that gap, a film's efficiency would be 16.8%. That is as uncertain as the absorption near the edge.", "The shift exceeds the gap that it corrects, so the strength of the absorption near the edge is uncertain. Where that absorption is strong, the index is uncertain too, even at long wavelengths. In a magnet one shift for all transitions is crude, and those within an ion's own shell, which colour many such crystals, are missing.", "The remaining notes are on the crystal's structure and ground state.", "Without a U, the gap in r²SCAN of a compound with moments on an open d shell can be several times too narrow."]}, "run_times": {"this_property": ["Our DFT code, HSE06 single point with band energies (22 atoms, 24 k-points, bands at 8 k-points, spin-polarised): 87 s on 16 vCPUs (AMD EPYC).", "Our DFT code, r²SCAN single point with independent-particle optics, 2 runs (22 atoms, 144 k-points, spin-polarised): 40 s (1 k-point for the optics, 39 empty bands) and 17 min (74 empty bands) on 16 vCPUs (AMD EPYC).", "Together these used 5.2 vCPU-hours."]}}